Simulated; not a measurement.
{"formula": "Hf3VSe8", "space_group": "R-3m", "property": "magnetic ground state among collinear orders", "method": {"name": "r²SCAN+rVV10", "program": "dft", "known_error": "On metals of V to Ni other than oxides and halides in our tests, it told rightly whether a magnet has a net moment or is an antiferromagnet in 82 of 96, made strong magnets' net moments 14% too large on average, and gave moments to 13 of 22 that have no magnetic order. Its competing phases and elements may have used any of our builds. Put on one zero, their energies agreed within 0.13 meV per atom in nine of ten, but about one magnetic run in fifty ended in another state."}, "notes": ["The moments are spins alone, and a site's is that within a sphere whose radius is about 0.4 of its atom's shortest bond.", "A label such as Se1 counts that element's sites, in the structure's order.", "The values with spin–orbit coupling rest on a further run, with no atom moved and the spins started along c. All the others leave it out.", "The polarisation is averaged over about 0.1 eV.", "Moments that are too large can reverse the polarisation's sign, as they do in iron.", "In our tests, without rVV10, r²SCAN made most magnetic metals' net moments too large, a few by over half. A weak moment can be several times too large, and even a large one may not be real.", "Without a U, r²SCAN+rVV10 can turn an insulating sulfide or selenide with moments into a metal, as r²SCAN did GaV₄S₈ in our tests, though most such metals had no gap in HSE06 either."], "caution": "Some of these results are doubtful; see the notes after them.", "structure": {"cell": {"a": 7.356, "c": 19.032}, "sites": [["Hf", "9d", 0.5, 0, 0.5], ["V", "3b", 0, 0, 0.5], ["Se", "6c", 0, 0, 0.2504], ["Se", "18h", 0.1612, 0.8388, 0.581]], "relaxed_in": "r²SCAN+rVV10", "starting_structure": "a calculated one from the Alexandria database"}, "values": {"magnetic_order": "ferromagnetic", "kind_of_order_is_decided_in_this_method": false, "net_moment_μB_per_formula_unit": 1.12, "magnetisation_T": 0.044, "site_moments_μB": {"V": 1.41, "Se1": -0.03, "Se2": -0.05}, "spin_polarisation_at_fermi_level_percent": 62, "with_spin_orbit": {"sizes_of_spin_moments_μB": {"V": 1.43}, "net_spin_moment_μB_per_formula_unit": 1.19}, "without_it_on_the_same_k_points": {"sizes_of_spin_moments_μB": {"V": 1.45}, "net_spin_moment_μB_per_formula_unit": 1.23}, "list_of_orders": [{"order": "spins opposed in none of the V–V pairs at 7.36 Å and all at 7.63 Å", "energy_meV_per_magnetic_atom": -0.5}, {"order": "parallel spins", "energy_meV_per_magnetic_atom": 0}, {"order": "spins opposed in 2/3 of the V–V pairs at 7.36 Å and 2/3 at 7.63 Å", "energy_meV_per_magnetic_atom": 42}, {"order": "spins opposed in 2/3 of the V–V pairs at 7.36 Å and 1/3 at 7.63 Å", "energy_meV_per_magnetic_atom": 42}]}, "ground_state": {"method": "r²SCAN+rVV10", "program": "dft", "energy_above_hull_meV_per_atom": 51}, "notes_on_the_results": {"notes": ["By their coarse meshes of k-points, the list's energies can be several meV off.", "The magnetic order is undecided, since the lowest states are too close to rank with confidence. One of them has opposed spins and no net moment, and the values are for another.", "This is the lowest state found from 16 collinear starts. The list's distances and energies, per V, are from rougher runs with fewer k-points, on one structure close to the final one. With the two compared states relaxed and with the full k-points, the best other state lies 1.0 meV per V higher.", "It isn't a half-metal: the minority spin has a gap of 0.37 eV, but the Fermi level lies 0.20 eV below it."]}}